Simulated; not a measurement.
{"formula": "Y2Pd4AuGe3", "space_group": "P-4m2", "property": "electric field gradients and quadrupole couplings", "method": {"name": "r²SCAN", "program": "our DFT code", "known_error": "These runs use's own PAW data, which differ from the ground state's."}, "notes": ["The gradients are for atoms at rest. Vzz is the tensor's principal value of largest size. A coupling is the size of eQVzz/h, for the isotope's tabulated quadrupole moment Q (Stone, IAEA, INDC(NDS)-0833, 2021). A site's number counts its element's sites in the structure's order.", "Spin–orbit coupling is left out, which can move the gradients at and beside Au. In our tests it moved some heavy elements' by next to nothing, and Bi's in Bi₂Se₃ by over half."], "caution": "Some of these results are doubtful; see the notes after them.", "values": {"sites": {"Y": {"Vzz_1e21_V_per_m2": 3.73, "asymmetry": 0.4}, "Pd1": {"Vzz_1e21_V_per_m2": 0.82, "asymmetry": 0.0, "isotope": "105Pd", "quadrupole_coupling_size_MHz": 13.1, "highest_NQR_line_MHz": 3.92}, "Pd2": {"Vzz_1e21_V_per_m2": 1.29, "asymmetry": 0.0, "isotope": "105Pd", "quadrupole_coupling_size_MHz": 20.5, "highest_NQR_line_MHz": 6.16}, "Pd3": {"Vzz_1e21_V_per_m2": -4.75, "asymmetry": 0.42, "isotope": "105Pd", "quadrupole_coupling_size_MHz": 75.8, "highest_NQR_line_MHz": 22.0}, "Au": {"Vzz_1e21_V_per_m2": -8.9, "asymmetry": 0.0, "Vzz_axis": "along c", "isotope": "197Au", "quadrupole_coupling_size_MHz": 118, "highest_NQR_line_MHz": 58.9}, "Ge1": {"Vzz_1e21_V_per_m2": -5.59, "asymmetry": 0.0, "isotope": "73Ge", "quadrupole_coupling_size_MHz": 26.5, "highest_NQR_line_MHz": 4.42}, "Ge2": {"Vzz_1e21_V_per_m2": -4.0, "asymmetry": 0.19, "isotope": "73Ge", "quadrupole_coupling_size_MHz": 18.9, "highest_NQR_line_MHz": 3.15}}}, "structure": {"cell": {"a": 4.077, "c": 11.171}, "sites": [["Y", "2g", 0, 0.5, 0.2492], ["Pd", "1a", 0, 0, 0], ["Pd", "1b", 0.5, 0.5, 0], ["Pd", "2g", 0, 0.5, 0.6572], ["Au", "1c", 0.5, 0.5, 0.5], ["Ge", "1d", 0, 0, 0.5], ["Ge", "2g", 0, 0.5, 0.8705]], "relaxed_in": "r²SCAN", "starting_structure": "a calculated one from the Alexandria database"}, "ground_state": {"method": "r²SCAN", "program": "our DFT code", "energy_above_hull_meV_per_atom": 92, "magnetic_order": "none"}, "notes_on_the_results": {"notes": ["By Löwdin's projections in our DFT code, Au's d orbitals hold 9.64 electrons, and dxy + dx²−y² − (dxz + dyz)/2 − dz² is −0.02, with z along the axis of Vzz. These counts move charge from anions to cations, so they compare only between sites with like neighbours, and to about 0.03 electron. A positive imbalance makes Vzz more positive, but uneven p orbitals, which aren't counted, often outweigh it.", "The gradient at Pd1, Pd2 and Pd3 is what is left of large parts that cancel. In our repeats of gradients over 0.3 × 10²¹ V/m² that passed our other checks, our DFT code's and VASP's sizes differed by over a quarter at 3 of 36 sites of Pd.", "The gradient at Au is less sure than the known error says. Those of linear gold(I) were 11 to 38% too small, and those of square-planar gold(III) up to 1.9 mm/s off, most of all where the measured one is near zero.", "At Y, Pd1, Pd2, Pd3, Ge1 and Ge2, a coarser mesh of k-points may change the gradient by up to a quarter, or by 0.04 × 10²¹ V/m² where it is small."]}, "run_times": {"this_property": ["Our DFT code, r²SCAN single point with electric field gradients (10 atoms, 2,000 k-points): 2.9 min on 4 vCPUs (Intel Xeon).", "Our DFT code, r²SCAN single point with electric field gradients on a coarser k-mesh as a check (10 atoms, 968 k-points): 93 s on 4 vCPUs (Intel Xeon).", "Our DFT code, r²SCAN single point (10 atoms, 432 k-points): 57 s on 4 vCPUs (Intel Xeon).", "Together these used 22 vCPU-minutes."]}}